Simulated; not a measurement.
{"material": "amorphous SiO₂/largely crystalline HfO₂ with an oxide layer of 75% Sn and 25% Nd", "family": "dipole layers between amorphous silica and largely crystalline hafnia", "design": {"dopant": "Sn", "codopant": "Nd", "share": 25}, "added_cations_1e14_per_cm2": {"Nd": 1.81, "Sn": 5.44}, "method": "Learned potentials made this structure. NEP89 quenched the two films, and PET-MAD relaxed them, and then, with every mass set to 25 u, melted the middle of the stack at 5000 K, held it at 3200 K for 4.5 ps, cooled it to 1400 K in 9 ps and then to 100 K, and relaxed it. r²SCAN in our DFT code at 500 eV (PAW, Γ point, dipole correction) then relaxed it for up to 12 steps, towards 0.12 eV/Å. Atoms tagged 0 stayed where the potentials put them, and those tagged 2 moved as one body. The undoped stacks' and crystalline oxides' values were calculated beforehand in our DFT code, with the same PAW files. A threshold shift is the vacuum step of a blank, which is the same stack with a layer of HfO₂, less this stack's. The learned potential is poor for open 4f shells, so it melted La in place of Nd, and only the DFT relaxation tells the two apart. There Nd is trivalent, with its 4f electrons held in the core, so their levels are left out of the gap.", "check_against_measurements": "This method missed its check: for six elements, differences between mean shifts were 0.32 V off, where 0.25 was allowed and predicting no change gives 0.44. That supports a large change's direction, and not its size. The other quantities are unchecked. No measured shift was compared for Nd. No measured shift was compared for Sn.", "limits": "There is no silicon channel, gate metal or fixed charge, and the layer was put at the interface by hand. The potentials have no explicit long-range electrostatics. PET-MAD's energies favour large dipoles more than r²SCAN's do, so it probably exaggerates differences between layers. The slab's free faces can set its gap. The melt's height is fixed by an assumed volume for each oxide, which the added thickness mostly repeats.", "note": "This is one small glass. Its step scatters from glass to glass by 0.6 to 1.2 V, depending on the layer, so only the mean of many is a prediction. A state's shares are as our DFT code divides it among the atoms, and another division would give other shares.", "caution": "Some of these results are doubtful; see the notes after them.", "zero_of_the_shifts": "The blank only adds HfO₂ to HfO₂, which should shift nothing, yet its vacuum step lies 0.26 ± 0.05 V from that of the stack with no layer, for an unknown cause. So the zero of these shifts is unsure by about that much, and those from the blank were mostly more negative than the measured ones. This layer's mean shift is negative from the blank and positive from the stack with no layer, so the calculation doesn't show which way it moves a threshold.", "threshold_shift_of_all_cells_V": {"mean": -0.174, "standard_error": 0.07, "cells": 122, "mean_from_the_stack_with_no_layer": 0.072}, "r2SCAN": {"vacuum_step_hafnia_less_silica_eV": -1.06, "slab_gap_eV": 3.365, "highest_filled_state_shares": {"O": 0.95, "Si": 0.0, "Hf": 0.05, "Sn": 0.0, "Nd": 0.0}, "lowest_empty_state_shares": {"O": 0.6, "Si": 0.04, "Hf": 0.04, "Sn": 0.29, "Nd": 0.03}, "threshold_shift_V": -0.235, "largest_force_left_eV_per_angstrom": 0.156, "dopants": {"Nd": {"effective_coordination_number": 3.91, "oxygen_bond_angstrom": 2.325, "share_of_its_oxygens_on_Si": 0.33, "share_of_its_oxygens_on_Hf": 0.44}, "Sn": {"effective_coordination_number": 5.23, "oxygen_bond_angstrom": 2.046, "share_of_its_oxygens_on_Si": 0.28, "share_of_its_oxygens_on_Hf": 0.69}}, "Si_O_Si_bridges": 41, "oxygens_on_one_Si": 14, "O_O_bonds": 0}, "structure_from_the_learned_potentials": {"cell_angstrom": [10.5, 10.5, 29.0], "elements": "O O Si O O O O Si O O O Si O O O Si O Si Si O O O O O O O Si O Si Si O O O Si O O Si O Si O Si O O O O Si O O Si O Si O O O O Si O O Si O O Si Si O O Si Si O Si Si O O O O Hf O O O O O O O O O Hf Hf O Hf Hf O O Hf O Hf O O O Hf O Hf Hf O O O O O O Hf Hf O O O Hf Hf O O Hf O Hf O O Hf O O O Hf O O O O Hf Hf O Hf O O O Hf O O O O Hf Hf Sn O Nd O O Sn O Sn O Sn O O O O O O Sn Sn O O Nd O O", "tags": "10001001100001100100101100100110101011111001100111110011100001001111001122121112221222121112211211212121222122111212121122221221111222112111212111111111111111111111111", "positions_angstrom": [[5.345, 0.924, 9.238], [10.329, 9.98, 5.295], [3.38, 1.358, 5.998], [6.757, 5.049, 8.192], [0.956, 9.755, 9.718], [6.169, 8.656, 5.495], [4.841, 9.188, 7.677], [1.976, 4.398, 14.48], [5.62, 5.337, 13.252], [3.032, 5.545, 5.07], [8.821, 7.913, 5.371], [7.364, 7.682, 6.038], [7.902, 3.769, 6.223], [1.109, 5.776, 14.278], [0.136, 3.112, 10.706], [0.332, 0.782, 6.113], [10.494, 8.426, 7.403], [4.137, 2.034, 9.032], [10.331, 9.633, 8.492], [9.469, 2.91, 8.219], [9.002, 4.861, 9.95], [4.723, 3.605, 8.819], [4.503, 5.744, 10.137], [2.873, 1.426, 9.95], [10.488, 4.592, 6.515], [1.016, 7.548, 5.104], [9.264, 3.27, 9.821], [3.54, 8.05, 5.732], [9.413, 3.357, 6.658], [9.984, 3.192, 15.033], [8.334, 5.843, 12.426], [0.295, 0.471, 7.717], [6.649, 6.593, 15.396], [10.304, 8.426, 5.773], [6.907, 0.552, 11.985], [1.853, 0.997, 5.677], [2.386, 10.398, 10.323], [6.346, 9.079, 9.732], [6.838, 2.157, 11.644], [8.032, 9.624, 14.197], [1.243, 4.372, 10.626], [9.912, 2.078, 5.791], [6.963, 6.157, 5.734], [8.045, 2.408, 10.538], [1.076, 4.804, 9.055], [3.625, 4.202, 5.836], [1.872, 6.428, 7.235], [8.944, 1.914, 14.668], [7.661, 8.352, 9.157], [3.677, 9.469, 9.952], [5.608, 4.876, 9.352], [2.059, 10.231, 11.898], [3.558, 1.579, 7.605], [3.666, 2.724, 5.146], [3.252, 4.549, 13.51], [5.041, 9.819, 9.145], [2.531, 1.451, 16.45], [4.324, 0.111, 5.531], [2.386, 6.914, 5.751], [5.187, 4.408, 6.203], [7.48, 7.823, 7.638], [1.102, 6.674, 12.9], [4.714, 9.126, 6.076], [2.556, 3.998, 7.059], [10.474, 7.827, 12.796], [7.991, 5.706, 10.88], [7.346, 2.41, 14.608], [0.904, 3.174, 14.224], [6.7, 4.818, 6.58], [1.29, 4.928, 7.471], [7.968, 7.18, 10.2], [8.896, 9.453, 9.228], [6.407, 5.705, 23.866], [1.157, 8.459, 22.105], [4.449, 0.415, 16.152], [1.148, 5.732, 21.914], [5.878, 2.114, 19.35], [7.747, 1.561, 17.249], [8.031, 4.251, 18.288], [4.66, 8.461, 22.094], [4.659, 0.486, 21.909], [6.407, 0.455, 23.861], [2.954, 4.599, 20.255], [2.904, 5.707, 23.86], [9.909, 9.579, 22.403], [8.155, 1.742, 23.498], [2.886, 9.801, 20.289], [8.156, 6.991, 23.496], [3.044, 3.239, 17.611], [6.005, 9.696, 20.06], [10.213, 9.667, 20.184], [4.657, 1.744, 23.492], [4.655, 3.21, 22.103], [4.649, 0.748, 19.823], [6.301, 4.635, 20.348], [9.906, 8.144, 23.93], [10.259, 1.812, 19.343], [7.974, 10.384, 16.257], [6.404, 8.146, 23.917], [4.694, 5.757, 19.695], [4.656, 6.996, 23.487], [9.358, 7.014, 19.284], [6.404, 2.896, 23.927], [4.701, 4.444, 18.089], [1.152, 3.207, 22.103], [9.904, 5.702, 23.866], [8.162, 8.456, 22.105], [9.94, 3.424, 18.407], [9.902, 4.326, 22.396], [9.903, 2.894, 23.923], [9.944, 9.81, 16.533], [2.66, 4.355, 15.959], [8.02, 5.665, 19.834], [2.903, 4.327, 22.396], [1.368, 9.947, 18.164], [2.91, 8.146, 23.917], [1.233, 0.661, 19.859], [9.91, 0.454, 23.875], [1.334, 5.781, 19.779], [4.903, 8.491, 13.45], [2.904, 2.895, 23.923], [2.91, 9.579, 22.392], [8.162, 0.48, 21.918], [4.658, 5.731, 21.91], [3.027, 7.05, 20.045], [1.155, 1.743, 23.495], [2.911, 0.455, 23.859], [2.835, 1.834, 19.248], [8.034, 9.063, 17.885], [6.045, 9.566, 16.405], [4.421, 4.474, 11.818], [6.406, 4.328, 22.397], [8.153, 3.203, 22.103], [1.153, 6.993, 23.494], [1.282, 4.322, 18.339], [0.957, 5.666, 11.61], [8.154, 5.73, 21.914], [9.982, 8.7, 18.508], [10.352, 2.879, 16.56], [4.776, 2.24, 16.877], [1.152, 0.484, 21.914], [4.481, 7.422, 17.936], [6.413, 9.579, 22.392], [2.896, 8.496, 18.665], [6.112, 8.645, 18.34], [1.188, 7.391, 18.355], [9.916, 9.869, 12.638], [9.171, 4.538, 14.757], [6.5, 6.932, 19.375], [1.291, 10.44, 16.156], [9.947, 4.628, 20.201], [6.16, 10.018, 13.531], [6.489, 1.071, 14.953], [6.442, 3.078, 17.702], [2.55, 7.471, 13.099], [2.978, 9.282, 15.791], [6.616, 4.806, 10.686], [7.24, 2.937, 13.069], [4.274, 10.114, 18.11], [1.078, 10.224, 14.195], [7.457, 5.346, 14.137], [2.938, 9.404, 13.536], [2.694, 3.858, 11.01], [5.323, 2.689, 11.413], [4.494, 6.514, 14.932], [6.818, 3.623, 15.545], [4.273, 0.38, 14.057]]}, "structure_after_r2SCAN": {"cell_angstrom": [10.5, 10.5, 29.0], "elements": "O O Si O O O O Si O O O Si O O O Si O Si Si O O O O O O O Si O Si Si O O O Si O O Si O Si O Si O O O O Si O O Si O Si O O O O Si O O Si O O Si Si O O Si Si O Si Si O O O O Hf O O O O O O O O O Hf Hf O Hf Hf O O Hf O Hf O O O Hf O Hf Hf O O O O O O Hf Hf O O O Hf Hf O O Hf O Hf O O Hf O O O Hf O O O O Hf Hf O Hf O O O Hf O O O O Hf Hf Sn O Nd O O Sn O Sn O Sn O O O O O O Sn Sn O O Nd O O", "tags": "10001001100001100100101100100110101011111001100111110011100001001111001122121112221222121112211211212121222122111212121122221221111222112111212111111111111111111111111", "positions_angstrom": [[5.36, 0.922, 9.207], [10.329, 9.98, 5.295], [3.38, 1.358, 5.998], [6.757, 5.049, 8.192], [0.982, 9.727, 9.666], [6.169, 8.656, 5.495], [4.841, 9.188, 7.677], [1.957, 4.532, 14.365], [5.664, 5.312, 13.242], [3.032, 5.545, 5.07], [8.821, 7.913, 5.371], [7.364, 7.682, 6.038], [7.902, 3.769, 6.223], [1.016, 5.86, 14.198], [0.119, 3.11, 10.698], [0.332, 0.782, 6.113], [10.494, 8.426, 7.403], [4.145, 2.038, 9.036], [10.331, 9.633, 8.492], [9.469, 2.91, 8.219], [8.983, 4.857, 9.956], [4.723, 3.605, 8.819], [4.521, 5.774, 10.103], [2.869, 1.424, 9.925], [10.488, 4.592, 6.515], [1.016, 7.548, 5.104], [9.258, 3.273, 9.797], [3.54, 8.05, 5.732], [9.413, 3.357, 6.658], [10.068, 3.033, 14.778], [8.362, 5.748, 12.46], [0.295, 0.471, 7.717], [6.693, 6.58, 15.411], [10.304, 8.426, 5.773], [6.87, 0.523, 11.803], [1.853, 0.997, 5.677], [2.392, 10.394, 10.267], [6.353, 9.068, 9.73], [6.787, 2.122, 11.451], [8.002, 9.584, 13.958], [1.241, 4.362, 10.609], [9.912, 2.078, 5.791], [6.963, 6.157, 5.734], [8.011, 2.369, 10.375], [1.053, 4.793, 9.042], [3.625, 4.202, 5.836], [1.872, 6.428, 7.235], [8.98, 1.87, 14.245], [7.663, 8.324, 9.168], [3.703, 9.473, 9.958], [5.61, 4.874, 9.337], [2.01, 10.234, 11.813], [3.558, 1.579, 7.605], [3.666, 2.724, 5.146], [3.229, 4.763, 13.398], [5.057, 9.817, 9.137], [2.566, 1.531, 16.234], [4.324, 0.111, 5.531], [2.386, 6.914, 5.751], [5.187, 4.408, 6.203], [7.48, 7.823, 7.638], [1.048, 6.725, 12.798], [4.714, 9.126, 6.076], [2.556, 3.998, 7.059], [10.42, 7.855, 12.647], [7.98, 5.675, 10.912], [7.377, 2.37, 14.316], [0.973, 3.258, 13.99], [6.7, 4.818, 6.58], [1.29, 4.928, 7.471], [7.928, 7.154, 10.235], [8.91, 9.417, 9.25], [6.339, 5.518, 23.385], [1.089, 8.272, 21.624], [4.359, 0.451, 15.859], [1.08, 5.544, 21.433], [5.919, 1.959, 18.987], [7.918, 1.649, 16.928], [7.991, 4.232, 17.823], [4.593, 8.274, 21.612], [4.591, 0.299, 21.428], [6.339, 0.268, 23.38], [2.894, 4.428, 19.541], [2.836, 5.519, 23.379], [9.842, 9.392, 21.922], [8.087, 1.555, 23.017], [2.823, 9.635, 19.828], [8.088, 6.804, 23.014], [3.027, 3.299, 17.48], [5.947, 9.542, 19.62], [10.174, 9.506, 19.734], [4.589, 1.557, 23.011], [4.588, 3.022, 21.622], [4.616, 0.635, 19.408], [6.277, 4.527, 19.878], [9.839, 7.957, 23.449], [10.209, 1.684, 18.98], [7.963, 10.359, 15.971], [6.337, 7.959, 23.436], [4.652, 5.694, 19.262], [4.588, 6.809, 23.006], [9.556, 6.815, 18.968], [6.336, 2.709, 23.446], [4.783, 4.432, 17.679], [1.085, 3.02, 21.621], [9.836, 5.515, 23.385], [8.095, 8.269, 21.624], [9.769, 3.169, 17.916], [9.834, 4.139, 21.914], [9.835, 2.707, 23.442], [9.882, 9.787, 16.194], [2.673, 4.461, 15.817], [8.008, 5.567, 19.384], [2.835, 4.14, 21.914], [1.292, 9.893, 17.753], [2.842, 7.958, 23.436], [1.204, 0.548, 19.444], [9.842, 0.266, 23.394], [1.12, 5.711, 19.209], [4.879, 8.447, 13.37], [2.836, 2.708, 23.442], [2.842, 9.391, 21.911], [8.094, 0.293, 21.436], [4.59, 5.544, 21.429], [2.919, 6.911, 19.502], [1.087, 1.555, 23.014], [2.843, 0.267, 23.378], [2.824, 1.729, 18.962], [8.019, 8.933, 17.519], [6.027, 9.594, 16.105], [4.441, 4.495, 11.771], [6.339, 4.14, 21.916], [8.085, 3.015, 21.622], [1.086, 6.806, 23.013], [1.024, 4.208, 17.829], [0.934, 5.668, 11.552], [8.086, 5.543, 21.433], [9.984, 8.575, 18.053], [10.52, 2.269, 16.171], [4.759, 2.234, 16.606], [1.084, 0.297, 21.433], [4.45, 7.355, 17.404], [6.345, 9.392, 21.911], [2.835, 8.409, 18.144], [6.091, 8.522, 17.896], [1.156, 7.3, 17.764], [9.867, 9.905, 12.506], [9.234, 4.39, 14.928], [6.476, 6.836, 18.933], [1.099, 10.774, 15.904], [9.825, 4.386, 19.734], [6.115, 9.977, 13.325], [6.514, 1.058, 14.698], [6.418, 3.034, 17.395], [2.495, 7.512, 12.997], [2.839, 9.4, 15.526], [6.602, 4.783, 10.686], [7.233, 2.936, 12.817], [4.204, 10.042, 17.719], [0.967, 10.424, 13.983], [7.493, 5.305, 14.191], [2.846, 9.428, 13.432], [2.705, 3.866, 10.969], [5.263, 2.661, 11.275], [4.502, 6.549, 14.796], [6.821, 3.569, 15.255], [4.255, 0.392, 13.765]]}, "notes_on_the_results": {"known_limit": "Where our DFT code holds a lanthanide's 4f shell in the core, it uses pslibrary's PAW files with an added f projector. That projector was set by agreement with VASP, so a repeat in VASP isn't wholly independent. "}, "run_times": ["melt and quench of 2 cells with the learned potential PET-MAD, 64 runs (167 atoms): 2,183 to 5,127 s each on 4 vCPUs (AMD EPYC, Intel Xeon).", "r²SCAN relaxation in our DFT code, 128 runs (167 atoms): 126 to 1,354 s each on 16 vCPUs (AMD EPYC, Intel Xeon).", "HSE06 single point in our DFT code, 3 runs (167 atoms): 932 to 1,155 s each on 16 vCPUs (Intel Xeon)."]}